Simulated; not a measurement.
{"formula": "C14H18Br2HgN2", "space_group": "P-1", "property": "effective masses", "method": {"name": "r²SCAN+rVV10 without spin–orbit coupling or phonons, as the bare bands' conductivity masses, averaged over each edge's carriers at 300 K", "program": "The DFT code and BoltzTraP2 26.3.1"}, "notes": ["A carrier's mass is the harmonic mean over directions.", "The distance to the next band is the least at one k-point, among the states within 0.1 eV of the edge.", "Spin–orbit coupling on its heavy atoms can change the masses markedly.", "Values are capped at 50 mₑ. A heavier mass is only rough, and the interpolation's noise can make it far too light.", "Coordinates of k are in the reciprocal axes of the conventional cell.", "The remaining notes are on the crystal's structure and ground state.", "In a crystal of molecules, the gap in r²SCAN+rVV10 was typically 35 to 45% narrower than by G₀W₀ in our tests."], "caution": "Some of these results are doubtful; see the notes after them.", "structure": {"cell": {"a": 7.914, "b": 8.723, "c": 12.23, "alpha": 77.03, "beta": 86.16, "gamma": 75.74}, "sites": [["N", "2i", 0.039, 0.2925, 0.0653], ["N", "2i", 0.0653, 0.0724, 0.33], ["H", "2i", 0.0091, 0.6443, 0.4595], ["H", "2i", 0.0421, 0.887, 0.1794], ["H", "2i", 0.2005, 0.8448, 0.6527], ["H", "2i", 0.2274, 0.6242, 0.9203], ["H", "2i", 0.2751, 0.9598, 0.835], ["H", "2i", 0.3017, 0.2013, 0.0432], ["H", "2i", 0.3154, 0.151, 0.4668], ["H", "2i", 0.3408, 0.143, 0.7893], ["H", "2i", 0.3287, 0.9735, 0.3175], ["H", "2i", 0.3207, 0.538, 0.4075], ["H", "2i", 0.3214, 0.2312, 0.5855], ["H", "2i", 0.3991, 0.0193, 0.5937], ["H", "2i", 0.3788, 0.6325, 0.1644], ["H", "2i", 0.36, 0.8415, 0.1116], ["H", "2i", 0.4019, 0.6379, 0.4949], ["H", "2i", 0.4173, 0.0124, 0.9177], ["H", "2i", 0.4362, 0.701, 0.0236], ["H", "2i", 0.4523, 0.674, 0.3498], ["Hg", "2i", 0.0955, 0.3468, 0.242], ["C", "2i", 0.0251, 0.7655, 0.4234], ["C", "2i", 0.019, 0.8339, 0.1113], ["C", "2i", 0.0927, 0.9517, 0.639], ["C", "2i", 0.1206, 0.1044, 0.5919], ["C", "2i", 0.1236, 0.6886, 0.9678], ["C", "2i", 0.1511, 0.1473, 0.9216], ["C", "2i", 0.1728, 0.2132, 0.0117], ["C", "2i", 0.1603, 0.7505, 0.0568], ["C", "2i", 0.1909, 0.7889, 0.3926], ["C", "2i", 0.2035, 0.9466, 0.3449], ["C", "2i", 0.3044, 0.0603, 0.8632], ["C", "2i", 0.2994, 0.1269, 0.5581], ["C", "2i", 0.3499, 0.6525, 0.4116], ["C", "2i", 0.344, 0.7307, 0.0906], ["Br", "2i", 0.1975, 0.4968, 0.7058], ["Br", "2i", 0.4233, 0.2941, 0.2379]], "relaxed_in": "r²SCAN+rVV10", "starting_structure": "a measured one from the Crystallography Open Database"}, "values": {"electron_mass_mₑ": 2.4, "electron_masses_by_direction_mₑ": {"at 4° from a": 1.3, "at 19° from b": 2.5, "at 9° from the normal to the ab plane": 11}, "electron_density_of_states_mass_mₑ": 2.6, "effective_density_of_conduction_states_at_300_K_per_cm3": 1e+20, "conduction_bottom_at": "zone-boundary point k = (0, 0.5, 0.5)", "distance_to_the_next_conduction_band_eV": 0.06, "hole_mass_mₑ": 5.7, "hole_masses_by_direction_mₑ": {"at 12° from a": 2.5, "at 21° from the normal to the ac plane": 9.3, "at 5° from the normal to the ab plane": "over 50"}, "hole_density_of_states_mass_mₑ": 6.7, "effective_density_of_valence_states_at_300_K_per_cm3": 4.3e+20, "valence_top_at": "zone-boundary point k = (0, 0.5, 0.5)", "distance_to_the_next_valence_band_eV": 0.0}, "ground_state": {"method": "r²SCAN+rVV10", "program": "dft", "energy_above_hull_meV_per_atom": 159, "magnetic_order": "none"}, "notes_on_the_results": {"notes": ["Holes, whose edge lies at the zone-boundary point k = (0, 0.5, 0.5): 2.50 mₑ at 12° from a, 9.29 at 21° from the normal to the ac plane and 55 at 5° from the normal to the ab plane, with a harmonic mean of 5.71. Their density-of-states mass, with all bands and valleys, is 6.68 mₑ. At the edge's own wavevector, the next band lies 0.03 eV lower. Among the states within 0.1 eV of the edge, that vertical distance falls to zero.", "The remaining notes are on the crystal's structure and ground state.", "Its volume ends 9% smaller than in the measured structure from which it began. The calculation leaves out thermal and zero-point expansion."], "on_the_method": {"known_error": "We have no test on crystals of molecules or on bands as narrow as its holes', whose masses depend strongly on the functional, and whose real carriers often hop as small polarons."}}, "run_times": {"this_property": ["r²SCAN+rVV10 single point with band energies, 5 runs (74 atoms, 18 k-points): from 33 s (bands at 38 k-points) to 2.2 min (bands at 320 k-points) on 16 vCPUs, summing to 5.7 min.", "BoltzTraP2, band interpolation and Boltzmann transport (74 atoms, 16 bands, 428 irreducible k-points): 6 s on 4 vCPUs (AMD EPYC).", "Together these used 91 vCPU-minutes."]}}